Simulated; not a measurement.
{"formula": "CuBC4N4", "space_group": "P-43m", "property": "Bader charges", "method": {"name": "r²SCAN, with Bader's analysis of the density", "program": "our DFT code", "known_error": "In our tests on over 100 crystals, our DFT code's and VASP's mean charges of an element differed by 0.01 e in the median, and by about 0.3 e at most, in perchlorates, where our DFT code's match a calculation with all the electrons."}, "notes": ["A Bader charge is not an oxidation state: in a salt it's usually smaller, and in an alloy it also counts how the atoms share the space.", "Our own script averages the atoms' charges, and gives any maximum of the density on a bond between two like atoms of a non-metal or metalloid to those atoms.", "The remaining notes are on the crystal's structure and ground state.", "The gap in r²SCAN is typically 20 to 30% too narrow, by our tests."], "structure": {"cell": {"a": 5.385}, "sites": [["Cu", "1a", 0, 0, 0], ["B", "1b", 0.5, 0.5, 0.5], ["C", "4e", 0.3303, 0.3303, 0.3303], ["N", "4e", 0.2067, 0.2067, 0.2067]], "relaxed_in": "r²SCAN", "starting_structure": "a measured one from the Crystallography Open Database"}, "values": {"mean_charges_e": {"Cu": 0.95, "B": 2.14, "C": 0.59, "N": -1.36}, "mean_basin_volumes_Å3": {"Cu": 13.9, "B": 2.0, "C": 13.1, "N": 22.0}}, "ground_state": {"method": "r²SCAN", "program": "our DFT code", "energy_above_hull_meV_per_atom": 492, "magnetic_order": "none"}, "run_times": {"this_property": ["Our DFT code, r²SCAN single point with Bader charges (10 atoms, 256 k-points): 21 s on 4 vCPUs (AMD EPYC)."]}}